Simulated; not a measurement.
{"property": "XPS core-level shifts at a defect", "host": "β-Ga₂O₃", "formula": "Ga2O3", "space_group": "C2/m", "defect": "an interstitial O", "symbol": "O_i(0)", "charge": 0, "series": ["Core-level shifts of the host's atoms around native defects in β-Ga₂O₃"], "method": "Every value is calculated by DFT, and not measured, in the plane-wave PAW program VASP 6.6.1. The cell has 170 sites, on a lattice from r²SCAN in our DFT code, with one mean-value k-point, a cutoff of 410 eV, a finer grid for the density than usual and the PAW files Ga_d_GW and O. The start is the lowest state of this charge in an earlier search of many sites, shapes and spins, in r²SCAN and HSE06. Its relaxation is in the meta-GGA r²SCAN, as a closed shell. That state's bonds, charges and core levels are used to choose at most three atoms, within 5.5 Å of the defect. On that structure, r²SCAN, the screened hybrid HSE06 and the GGA PBEsol give each one's binding energy as the difference of two total energies (ΔSCF), without and with a whole core hole. Its electron leaves the cell, the valence electrons relax, and the atoms and the other core electrons are held. The hole has no spin, and there is no spin–orbit coupling. Such an energy holds a constant of the PAW file, so only its shift is given, from a reference in the same supercell. Our own code aligns each cell with the perfect one by its far atoms' core levels, and takes out the potential of a charged defect's images, as Kumagai and Oba's point charges (Phys. Rev. B 89, 195205) in the crystal's calculated static permittivity. Bader charges are from critic2, with the smooth valence density summed in the whole density's basins, so they can differ from all-electron ones. The warm-ups start from neutral atoms' density, which in a charged cell draws a harmless warning from VASP's mixer (BRMIX).", "definitions": "A positive shift is to a higher binding energy. It's that between two peaks of one sample, with one Fermi level, in the limit of few defects. A defect that moves the Fermi level also moves all the peaks together, which isn't counted. A charged defect's own potential is counted, with no screening by free carriers or by a nearby defect of the other sign. The initial-state part is from the Kohn–Sham core level in the ground state, and the screening part is the rest, which is negative where the electrons screen the hole better than at the reference. The final state is the one that an SCF with a closed shell reached, and there are no satellites, widths or intensities. Few atoms lie beside a dilute defect, so a shift doesn't show that its peak could be seen. A small v is a vacancy.", "lab_check": "This method missed its lab check, whose mark was a mean miss of 25%. On 36 shifts of a host's atom with one or two known bonds changed, r²SCAN's mean miss was 0.63 eV, or 56% of the measured shifts' mean size (59% in HSE06 and 52% in PBEsol). Of the 34 that were measured at 0.3 eV or more, it gave 33 the right sign and 1 almost no shift, but it gave the smaller shift of Si–H in silicon the wrong sign. All are lines of O, C, Si, Ge or As, so no metal's line was checked, and none was measured at a lone defect in a bulk crystal. They are of the same bond at a surface, at an interface or in a film, where its strain, screening and charge differ. Our shift was too large in 13 of the 14 where our defect was charged (mostly O–H), and too small in 15 of the 22 where it was neutral. On 6 shifts between two forms of a guest, mostly in heavily doped or implanted samples, r²SCAN's mean miss was 2.55 eV (89%), with every sign right. Most of that miss is from two shifts in SiO₂ between forms of opposite charge, which it made about 2.5 times too large.", "known_error": "In our tests in r²SCAN, a cell about twice as large moved 35 shifts at 16 charged defects by a mean 0.02 eV (1.5% of their mean size) and at most 0.08, and 12 shifts at 6 neutral ones by a mean 0.04 eV (6%) and at most 0.15, at a deep defect in silicon. A cutoff of 600 eV with harder PAW files for the light elements moved 20 shifts by a mean 0.01 eV (0.7%). Like atoms' core levels in the perfect cells differ by up to 0.04 eV, and mostly by under 0.01, so a shift of under 0.1 eV means little. Searching 61 defects again, with three times the random moves, found a lower state at 7 of their 183 stable charges (4%).", "lines": [{"line": "O 1s", "atom": "O1", "which": "part of the defect itself, on no site of O's own or sharing one", "neighbours_in_r²SCAN": "1 O at 1.45 Å and 1 Ga at 1.91 Å", "Bader_charge_in_r²SCAN_e": -0.68, "against": "the mean line of O's sites in the perfect crystal", "shift_eV": {"r²SCAN": 1.03, "HSE06": 1.13, "PBEsol": 0.97}, "agreement_between_methods": "The three methods agree on the sign. They span 0.16 eV, or 15% of their mean size.", "parts_in_r²SCAN_eV": {"initial_state": 0.86, "screening": 0.17}, "alignment_and_images_included_in_r²SCAN_eV": 0.04, "reference_sites_in_r²SCAN": [{"share": 0.33, "neighbours": "4 Ga at 1.87 to 2.08 Å", "Bader_charge_e": -1.31, "shift_from_the_mean_eV": 0.1}, {"share": 0.33, "neighbours": "3 Ga at 1.84 to 1.94 Å", "Bader_charge_e": -1.3, "shift_from_the_mean_eV": 0.12}, {"share": 0.33, "neighbours": "3 Ga at 1.84 to 1.94 Å", "Bader_charge_e": -1.3, "shift_from_the_mean_eV": -0.22}]}, {"line": "O 1s", "atom": "O2", "which": "of the O at and around the defect, the one with the largest initial-state shift, which is bonded to the defect's own O", "neighbours_in_r²SCAN": "1 O at 1.45 Å and 2 Ga at 1.86 to 1.92 Å", "Bader_charge_in_r²SCAN_e": -0.75, "against": "the line of O on the same kind of site in the perfect crystal", "shift_eV": {"r²SCAN": 1.88, "HSE06": 1.96, "PBEsol": 1.83}, "shift_from_the_mean_line_of_all_its_sites_eV": {"r²SCAN": 1.65, "HSE06": 1.73, "PBEsol": 1.61}, "agreement_between_methods": "The three methods agree on the sign. They span 0.13 eV, or 7% of their mean size.", "parts_in_r²SCAN_eV": {"initial_state": 1.73, "screening": 0.15}, "alignment_and_images_included_in_r²SCAN_eV": 0.04, "reference_sites_in_r²SCAN": [{"share": 0.33, "neighbours": "4 Ga at 1.87 to 2.08 Å", "Bader_charge_e": -1.31, "shift_from_the_mean_eV": 0.1}, {"share": 0.33, "neighbours": "3 Ga at 1.84 to 1.94 Å", "Bader_charge_e": -1.3, "shift_from_the_mean_eV": 0.12}, {"is_this_atom's": true, "share": 0.33, "neighbours": "3 Ga at 1.84 to 1.94 Å", "Bader_charge_e": -1.3, "shift_from_the_mean_eV": -0.22}]}, {"line": "O 1s", "atom": "O7", "which": "of the O at and around the defect, the one with the largest negative initial-state shift, which is on or near a site of its own, 2.5 Å from the nearest part of the defect", "neighbours_in_r²SCAN": "3 Ga at 1.84 to 1.92 Å", "Bader_charge_in_r²SCAN_e": -1.28, "against": "the line of O on the same kind of site in the perfect crystal", "shift_eV": {"r²SCAN": -0.26, "HSE06": -0.25, "PBEsol": -0.22}, "shift_from_the_mean_line_of_all_its_sites_eV": {"r²SCAN": -0.48, "HSE06": -0.48, "PBEsol": -0.44}, "agreement_between_methods": "The three methods agree on the sign. They span 0.04 eV, or 16% of their mean size.", "parts_in_r²SCAN_eV": {"initial_state": -0.3, "screening": 0.04}, "alignment_and_images_included_in_r²SCAN_eV": 0.04, "reference_sites_in_r²SCAN": [{"share": 0.33, "neighbours": "4 Ga at 1.87 to 2.08 Å", "Bader_charge_e": -1.31, "shift_from_the_mean_eV": 0.1}, {"share": 0.33, "neighbours": "3 Ga at 1.84 to 1.94 Å", "Bader_charge_e": -1.3, "shift_from_the_mean_eV": 0.12}, {"is_this_atom's": true, "share": 0.33, "neighbours": "3 Ga at 1.84 to 1.94 Å", "Bader_charge_e": -1.3, "shift_from_the_mean_eV": -0.22}]}], "structure_in_r²SCAN": {"shape": "One O lies 0.89 Å from a 3-fold site of O, with 1 O at 1.45 Å and 1 Ga at 1.91 Å. Of the host's other atoms, these have drawn apart: Ga–O from 1.94 to 2.72 Å. The site of O that holds O and O is of kind 3 of 3, which has 3 Ga at 1.84 to 1.94 Å in the perfect crystal.", "largest_force_eV_per_Å": 0.03, "triplet_above_the_closed_shell_at_this_structure_and_k_point_eV": 3.49, "nearest_and_most_shifted_atoms": {"columns": "atom, x, y and z (Å from the defect's middle), Bader charge (e), and initial-state shift (eV; Ga 2p and O 1s) from its own site in the perfect crystal, or for one of the defect's own atoms from its reference", "rows": ["O1 0.000 0.000 0.000 -0.68 +0.86", "O2 0.757 -1.209 0.243 -0.75 +1.73", "Ga3 0.941 1.008 -1.319 +1.98 -0.02", "Ga4 1.195 -0.724 1.984 +1.94 +0.24", "Ga5 -2.217 0.859 -0.597 +1.93 -0.06", "O6 -1.000 0.967 -2.027 -1.30 -0.21", "O7 -1.989 0.911 1.224 -1.28 -0.30", "O8 0.586 2.505 -0.096 -1.30 -0.15", "Ga9 1.005 -2.315 -1.301 +2.00 +0.07", "O10 1.113 -0.649 -2.550 -1.31 +0.25", "O11 2.071 0.865 1.998 -1.29 +0.20", "O12 -0.908 -2.180 -1.885 -1.31 +0.07", "O13 2.812 0.855 -0.855 -1.29 +0.16", "O14 -1.828 -2.163 1.200 -1.29 -0.05", "Ga15 1.032 2.364 1.676 +1.92 +0.04", "O16 -0.279 -0.654 3.075 -1.30 +0.15"]}, "primitive_cell_Å": ["0.0000 3.0398 0.0000", "-1.3888 0.0000 5.6410", "6.1283 -1.5199 0.0022"], "supercell_matrix": [[-2, -2, -1], [-4, 1, 0], [1, -1, -2]], "nearest_image_Å": 12.6}, "run_times": ["r²SCAN relaxation in VASP, with core levels and a triplet's single point (171 atoms): 2,157 s on 16 vCPUs (AMD EPYC).", "r²SCAN relaxation of the perfect cell in VASP, with core levels (170 atoms): 1,010 s on 16 vCPUs (AMD EPYC).", "r²SCAN single point in VASP, and its Bader charges in critic2, 2 runs (170 to 171 atoms): 578 to 614 s each on 16 vCPUs (AMD EPYC).", "r²SCAN single points without a core hole and with each, in VASP, from a semilocal warm-up, 2 runs (170 to 171 atoms): 1,488 to 1,619 s each on 16 vCPUs (AMD EPYC).", "HSE06 single point without a core hole, in VASP, from a semilocal warm-up, 2 runs (170 to 171 atoms): 2,408 to 2,629 s each on 16 vCPUs (AMD EPYC).", "HSE06 single point with a core hole, in VASP, from a semilocal warm-up, 6 runs (170 to 171 atoms): 2,647 to 3,589 s each on 16 vCPUs (AMD EPYC, Intel Xeon).", "PBEsol single points without a core hole and with each, in VASP, from a semilocal warm-up, 2 runs (170 to 171 atoms): 742 to 1,308 s each on 16 vCPUs (AMD EPYC).", "PBEsol single point without a core hole, in VASP, from a semilocal warm-up (170 atoms): 371 s on 16 vCPUs (AMD EPYC)."]}